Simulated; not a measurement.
{"formula": "RbVO2(SO4)·3H2O", "space_group": "P2_1", "property": "electric field gradients and quadrupole couplings", "method": {"name": "r²SCAN", "program": "dft", "known_error": "In our tests on 74 crystals, 83 quadrupole couplings of various elements lay typically 10% from the measured ones, and within 25% four times in five, though small ones can be far off."}, "notes": ["The gradients are for atoms at rest. Vzz is the tensor's principal value of largest size. A coupling is the size of eQVzz/h, for the isotope's tabulated quadrupole moment Q (Stone, IAEA, INDC(NDS)-0833, 2021). A site's number counts its element's sites in the structure's order.", "Our tests had no ²H. Where water or a CH₃, NH₃ or NH₄ group turns, a measured coupling is an average, and can be far smaller.", "The remaining notes are on the crystal's structure and ground state.", "In a chromate or an alkali metal's vanadate, the gap in r²SCAN can be too wide, as four were by 15 to 23% in our tests."], "caution": "Some of these results are doubtful; see the notes after them.", "values": {"sites": {"Rb": {"Vzz_1e21_V_per_m2": 3.16, "asymmetry": 0.62, "isotope": "87Rb", "quadrupole_coupling_size_MHz": 10.2, "highest_NQR_line_MHz": 5.42}, "V": {"Vzz_1e21_V_per_m2": -7.43, "asymmetry": 0.94, "Vzz_axis": "at 45° to its shortest bond (to O)", "isotope": "51V", "quadrupole_coupling_size_MHz": 9.34, "highest_NQR_line_MHz": 1.81}, "H1": {"Vzz_1e21_V_per_m2": 3.39, "asymmetry": 0.11, "isotope": "2H", "quadrupole_coupling_size_MHz": 0.234, "highest_NQR_line_MHz": 0.182}, "H2": {"Vzz_1e21_V_per_m2": 2.72, "asymmetry": 0.13, "isotope": "2H", "quadrupole_coupling_size_MHz": 0.188, "highest_NQR_line_MHz": 0.147}, "H3": {"Vzz_1e21_V_per_m2": 3.59, "asymmetry": 0.12, "isotope": "2H", "quadrupole_coupling_size_MHz": 0.248, "highest_NQR_line_MHz": 0.194}, "H4": {"Vzz_1e21_V_per_m2": 3.68, "asymmetry": 0.11, "isotope": "2H", "quadrupole_coupling_size_MHz": 0.255, "highest_NQR_line_MHz": 0.198}, "H5": {"Vzz_1e21_V_per_m2": 4.02, "asymmetry": 0.11, "isotope": "2H", "quadrupole_coupling_size_MHz": 0.278, "highest_NQR_line_MHz": 0.216}, "H6": {"Vzz_1e21_V_per_m2": 3.6, "asymmetry": 0.12, "isotope": "2H", "quadrupole_coupling_size_MHz": 0.249, "highest_NQR_line_MHz": 0.194}, "S": {"Vzz_1e21_V_per_m2": -3.14, "asymmetry": 0.26, "isotope": "33S", "quadrupole_coupling_size_MHz": 5.26, "highest_NQR_line_MHz": 2.66}, "O1": {"Vzz_1e21_V_per_m2": 6.09, "asymmetry": 0.41, "isotope": "17O", "quadrupole_coupling_size_MHz": 3.77, "highest_NQR_line_MHz": 1.1}, "O2": {"Vzz_1e21_V_per_m2": -12.7, "asymmetry": 0.69, "isotope": "17O", "quadrupole_coupling_size_MHz": 7.89, "highest_NQR_line_MHz": 2.2}, "O3": {"Vzz_1e21_V_per_m2": 4.79, "asymmetry": 0.97, "isotope": "17O", "quadrupole_coupling_size_MHz": 2.96, "highest_NQR_line_MHz": 0.788}, "O4": {"Vzz_1e21_V_per_m2": 14.4, "asymmetry": 0.3, "isotope": "17O", "quadrupole_coupling_size_MHz": 8.94, "highest_NQR_line_MHz": 2.64}, "O5": {"Vzz_1e21_V_per_m2": -13.8, "asymmetry": 0.74, "isotope": "17O", "quadrupole_coupling_size_MHz": 8.57, "highest_NQR_line_MHz": 2.37}, "O6": {"Vzz_1e21_V_per_m2": -14.2, "asymmetry": 0.78, "isotope": "17O", "quadrupole_coupling_size_MHz": 8.82, "highest_NQR_line_MHz": 2.42}, "O7": {"Vzz_1e21_V_per_m2": 14.5, "asymmetry": 0.33, "isotope": "17O", "quadrupole_coupling_size_MHz": 8.96, "highest_NQR_line_MHz": 2.63}, "O8": {"Vzz_1e21_V_per_m2": 13.1, "asymmetry": 0.07, "isotope": "17O", "quadrupole_coupling_size_MHz": 8.13, "highest_NQR_line_MHz": 2.44}, "O9": {"Vzz_1e21_V_per_m2": 12.9, "asymmetry": 0.13, "isotope": "17O", "quadrupole_coupling_size_MHz": 8.02, "highest_NQR_line_MHz": 2.4}}}, "structure": {"cell": {"a": 6.217, "b": 9.854, "c": 6.709, "beta": 108.01}, "sites": [["Rb", "2a", 0.1933, -0.0026, 0.1858], ["V", "2a", 0.1196, 0.3441, 0.3781], ["H", "2a", 0.0259, 0.11, 0.6513], ["H", "2a", 0.191, 0.612, 0.2665], ["H", "2a", 0.2755, 0.5536, 0.6914], ["H", "2a", 0.3176, 0.4204, 0.8173], ["H", "2a", 0.3909, 0.688, 0.0752], ["H", "2a", 0.4663, 0.1974, 0.6925], ["S", "2a", 0.4182, 0.8482, 0.7333], ["O", "2a", 0.0427, 0.2898, 0.1408], ["O", "2a", 0.066, 0.5547, 0.2842], ["O", "2a", 0.1785, 0.2055, 0.5218], ["O", "2a", 0.1829, 0.8759, 0.589], ["O", "2a", 0.2202, 0.4607, 0.6883], ["O", "2a", 0.38, 0.7091, 0.2129], ["O", "2a", 0.4374, 0.3908, 0.3995], ["O", "2a", 0.4447, 0.7032, 0.7822], ["O", "2a", 0.4672, 0.9322, 0.9198]], "relaxed_in": "r²SCAN", "starting_structure": "a calculated one from the Materials Project"}, "ground_state": {"method": "r²SCAN", "program": "dft", "energy_above_hull_meV_per_atom": 4, "magnetic_order": "none"}, "notes_on_the_results": {"notes": ["By Löwdin's projections, V's d orbitals hold 3.22 electrons, and dxy + dx²−y² − (dxz + dyz)/2 − dz² is −0.26, with z along the axis of Vzz. These counts move charge from anions to cations, so they compare only between sites with like neighbours, and to about 0.03 electron. A positive imbalance makes Vzz more positive, but uneven p orbitals, which aren't counted, often outweigh it.", "Where the asymmetry is near 1, Vzz's sign and axis say little."]}, "run_times": {"this_property": ["r²SCAN single point with electric field gradients (36 atoms, 100 k-points): 20 s on 16 vCPUs (AMD EPYC).", "r²SCAN single point (36 atoms, 100 k-points): 40 s on 16 vCPUs (AMD EPYC).", "Together these used 16 vCPU-minutes."]}}